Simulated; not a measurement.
{"formula": "RbLi6TaO6", "space_group": "R-3m", "property": "effective masses", "method": {"name": "r²SCAN without spin–orbit coupling or phonons, as the bare bands' conductivity masses, averaged over each edge's carriers at 300 K", "program": "The DFT code and BoltzTraP2 26.3.1"}, "notes": ["A carrier's mass is the harmonic mean over directions.", "The distance to the next band is the least at one k-point, among the states within 0.1 eV of the edge.", "Spin–orbit coupling on its heavy atoms can change the masses markedly.", "Coordinates of k are in the reciprocal axes of the conventional cell.", "The remaining notes are on the crystal's structure and ground state.", "In a wide-gap oxide of Ti, V, Nb, Ta, Mo or W, the gap in r²SCAN is typically 0 to 15% below the measured edge of absorption, by our tests."], "caution": "Some of these results are doubtful; see the notes after them.", "structure": {"cell": {"a": 8.238, "c": 7.244}, "sites": [["Rb", "3a", 0, 0, 0], ["Li", "18g", 0.3433, 0, 0.5], ["Ta", "3b", 0, 0, 0.5], ["O", "18h", 0.1183, 0.8817, 0.652]], "relaxed_in": "r²SCAN", "starting_structure": "a calculated one, made by putting other elements into a structure from the Materials Project or the Crystallography Open Database and relaxing it with the learned potential PET-OMat"}, "values": {"electron_mass_mₑ": 3.4, "electron_masses_by_direction_mₑ": {"in the ab plane": 3.6, "along c": 3.1}, "electron_density_of_states_mass_mₑ": 5.8, "effective_density_of_conduction_states_at_300_K_per_cm3": 3.5e+20, "conduction_bottom_at": "zone-boundary point k = (0.5, 0.5, 0)", "distance_to_the_next_conduction_band_eV": 0.16, "hole_mass_mₑ": 2.0, "hole_masses_by_direction_mₑ": {"in the ab plane": 1.6, "along c": 4.4}, "hole_density_of_states_mass_mₑ": 2.1, "effective_density_of_valence_states_at_300_K_per_cm3": 7.9e+19, "valence_top_at": "Γ", "distance_to_the_next_valence_band_eV": 0.14}, "ground_state": {"method": "r²SCAN", "program": "dft", "energy_above_hull_meV_per_atom": 0, "magnetic_order": "none"}, "notes_on_the_results": {"on_the_method": {"known_error": "We have no test on bands as narrow as its electrons', whose masses depend strongly on the functional, and whose real carriers often hop as small polarons, while in our tests the holes' masses of nine semiconductors were 13% off HSE06's."}}, "run_times": {"this_property": ["r²SCAN single point with band energies, 2 runs (14 atoms, 80 k-points): 7 s (bands at 52 k-points) and 8 s (bands at 44 k-points) on 4 vCPUs (Intel Xeon).", "r²SCAN single point with band energies, 3 runs (14 atoms, 80 k-points): from 11 s to 16 s (both of those: bands at 320 k-points) on 16 vCPUs (Intel Xeon), summing to 39 s.", "BoltzTraP2, band interpolation and Boltzmann transport (14 atoms, 7 bands, 324 irreducible k-points): 7 s on 4 vCPUs (AMD EPYC).", "Together these used 12 vCPU-minutes."]}}